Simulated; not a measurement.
{"series": "CHCF2* → CCF2* + H*, on the clean faces of conductors", "what_changes": "the face", "about": "These values are gathered from the members' own records, and the series may have further members that aren't given here. A pair of members is compared in the methods that have both. The methods disagree on it if two put it in opposite orders, each by more than any stated margin, and it's otherwise too close to tell if one is within that margin. Signs are counted likewise. A percentage is null where the mean size is within the margin. Agreement between methods doesn't show that they're right.", "quantities": [{"quantity": "the reaction's energy, in eV", "methods_and_checks": ["Plane-wave PAW DFT. rev-vdW-DF2 made the structures and vibrations, from starts that learned potentials proposed, and r²SCAN+rVV10, optB88-vdW and RPBE are single points on those structures. optB88-vdW is close kin to rev-vdW-DF2, so their agreement shows little, and RPBE has no dispersion, so it binds large fragments too weakly. A star marks what is adsorbed. Each fragment is alone in its cell on a clean face, where a film that grows is crowded and rough. Energies are electronic, with no zero-point energy unless they say so. Against 9 binding energies of H, O and small molecules on Ru, Rh and Ir, derived from measurements, the mean absolute error was 0.33 eV (29% of the mean size) in rev-vdW-DF2, 0.49 (43%) in r²SCAN+rVV10, 0.33 (29%) in optB88-vdW and 0.29 (25%) in RPBE. In rev-vdW-DF2, all of them were too strong. RPBE's error is mostly that of NH₃ and two alkanes, which it binds too weakly or not at all. In rev-vdW-DF2, 7 differences between them of over 0.2 eV (0.61 on average) were 25% off, and 100% had the right sign. So rev-vdW-DF2 missed our pass mark (0.2 eV and 25%, with differences under 50% off and 85% right in sign). Trends between faces are barely tested. No measured case had a halogen, a precursor or a large ligand, or was on Mo or a compound."], "members": [{"member": "Ir(100)", "rev-vdW-DF2": -0.29, "r²SCAN+rVV10": -0.39, "optB88-vdW": -0.17, "RPBE": -0.31}, {"member": "Ir(111)", "rev-vdW-DF2": -0.16, "r²SCAN+rVV10": -0.29, "optB88-vdW": -0.09, "RPBE": -0.16}, {"member": "Rh(100)", "rev-vdW-DF2": -0.46, "r²SCAN+rVV10": -0.53, "optB88-vdW": -0.34, "RPBE": -0.45}], "agreement": {"margin": 0.05, "all methods but RPBE": {"on_each_member's_sign": {"agree": 3, "disagree": 0}, "on_each_pair's_order": {"agree": 3, "disagree": 0}}, "all methods": {"on_each_member's_sign": {"agree": 3, "disagree": 0}, "on_each_pair's_order": {"agree": 3, "disagree": 0}}, "r²SCAN+rVV10 against rev-vdW-DF2": {"on_each_member's_sign": {"agree": 3, "disagree": 0}, "on_each_pair's_order": {"agree": 3, "disagree": 0}, "mean_difference": -0.1, "mean_absolute_difference_as_percent_of_the_mean_size": 33.0, "mean_absolute_difference_in_changes_between_members_as_percent_of_their_mean_size": 20.0}, "optB88-vdW against rev-vdW-DF2": {"on_each_member's_sign": {"agree": 3, "disagree": 0}, "on_each_pair's_order": {"agree": 3, "disagree": 0}, "mean_difference": 0.103, "mean_absolute_difference_as_percent_of_the_mean_size": 34.1, "mean_absolute_difference_in_changes_between_members_as_percent_of_their_mean_size": 16.7}, "RPBE against rev-vdW-DF2": {"on_each_member's_sign": {"agree": 3, "disagree": 0}, "on_each_pair's_order": {"agree": 3, "disagree": 0}, "mean_difference": -0.00333, "mean_absolute_difference_as_percent_of_the_mean_size": 3.3, "mean_absolute_difference_in_changes_between_members_as_percent_of_their_mean_size": 10.0}}}, {"quantity": "the barrier, as the rise from the reactants to the highest of them, the top and the products, in eV", "methods_and_checks": ["Plane-wave PAW DFT. rev-vdW-DF2 made the structures and vibrations, from starts that learned potentials proposed, and r²SCAN+rVV10, optB88-vdW and RPBE are single points on those structures. optB88-vdW is close kin to rev-vdW-DF2, so their agreement shows little, and RPBE has no dispersion, so it binds large fragments too weakly. A star marks what is adsorbed. Each fragment is alone in its cell on a clean face, where a film that grows is crowded and rough. Energies are electronic, with no zero-point energy unless they say so. Against 15 barriers of small molecules on Ru, Rh, Ir and NiAl, derived from measurements (three are those of functionals that match molecular beams, one of them RPBE), the mean absolute error was 0.41 eV (46% of the mean size) in rev-vdW-DF2, 0.50 (55%) in r²SCAN+rVV10, 0.35 (39%) in optB88-vdW and 0.16 (18%) in RPBE. On average rev-vdW-DF2 put the 7 from the gas 0.56 eV (77%) too low, the 5 splittings on the surface 0.29 eV (31%) too low and the 3 recombinations 0.28 eV (22%) too high. In rev-vdW-DF2, 29 differences between them of over 0.2 eV (0.87 on average) were 58% off, and 86% had the right sign. So rev-vdW-DF2 missed our pass mark (0.2 eV and 25%, with differences under 50% off and 85% right in sign). RPBE met it. Trends between faces are barely tested. No measured case had a halogen, a precursor or a large ligand, or was on Mo or a silicide."], "members": [{"member": "Ir(100)", "note": "On a rigid slab the saddle has no imaginary mode, so its lowest one is left out of the rates.", "rev-vdW-DF2": 0.69, "r²SCAN+rVV10": 0.73, "optB88-vdW": 0.78, "RPBE": 0.69}, {"member": "Ir(111)", "rev-vdW-DF2": 0.44, "r²SCAN+rVV10": 0.32, "optB88-vdW": 0.53, "RPBE": 0.44}, {"member": "Rh(100)", "rev-vdW-DF2": 0.36, "r²SCAN+rVV10": 0.34, "optB88-vdW": 0.49, "RPBE": 0.36}], "agreement": {"margin": 0.05, "all methods but RPBE": {"on_each_member's_sign": {"agree": 3, "disagree": 0}, "on_each_pair's_order": {"agree": 2, "disagree": 0, "too_close_to_tell": 1}}, "all methods": {"on_each_member's_sign": {"agree": 3, "disagree": 0}, "on_each_pair's_order": {"agree": 2, "disagree": 0, "too_close_to_tell": 1}}, "r²SCAN+rVV10 against rev-vdW-DF2": {"on_each_member's_sign": {"agree": 3, "disagree": 0}, "on_each_pair's_order": {"agree": 2, "disagree": 0, "too_close_to_tell": 1}, "mean_difference": -0.0333, "mean_absolute_difference_as_percent_of_the_mean_size": 12.1, "mean_absolute_difference_in_changes_between_members_as_percent_of_their_mean_size": 48.5}, "optB88-vdW against rev-vdW-DF2": {"on_each_member's_sign": {"agree": 3, "disagree": 0}, "on_each_pair's_order": {"agree": 2, "disagree": 0, "too_close_to_tell": 1}, "mean_difference": 0.103, "mean_absolute_difference_as_percent_of_the_mean_size": 20.8, "mean_absolute_difference_in_changes_between_members_as_percent_of_their_mean_size": 12.1}, "RPBE against rev-vdW-DF2": {"on_each_member's_sign": {"agree": 3, "disagree": 0}, "on_each_pair's_order": {"agree": 3, "disagree": 0}, "mean_difference": 0.0, "mean_absolute_difference_as_percent_of_the_mean_size": 0.0, "mean_absolute_difference_in_changes_between_members_as_percent_of_their_mean_size": 0.0}}}]}